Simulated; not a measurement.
{"formula": "Sr3Au8Ge3", "space_group": "Pnnm", "property": "relaxed structure and formation energy", "method": {"name": "r²SCAN", "program": "dft", "known_error": "On alloys and other crystals with few anions or none in our tests, it missed measured formation enthalpies by 0.05 eV per atom and volumes by 1.5% on average. Its competing phases and elements may have used any of our builds. Put on one zero, their energies agreed within 0.13 meV per atom in nine of ten, but about one magnetic run in fifty ended in another state."}, "notes": ["A learned potential took the relaxation's first steps, and DFT finished it. No distortion of lower symmetry was looked for, except any that an order of spins or orbitals brings, so the crystal may be unstable against one.", "The values with spin–orbit coupling rest on a further run, with no atom moved. All the others leave it out.", "The hull is built from a list of measured and predicted phases of these elements, in the same method. Most of those were relaxed by a learned potential and then loosely by DFT, which in a few left the potential's cell as it was.", "In our tests the cohesive energies of 22 transition metals missed by 0.4 eV per atom on average, and a compound carries its elements' errors in proportion.", "The states at the Fermi level are averaged over about 0.1 eV.", "A label such as Sr1 counts that element's sites, in the structure's order.", "The formation energy is relative to fcc Sr (ferromagnetic in r²SCAN, unlike the real metal; the moments lower that metal by about 8 meV per Sr atom), fcc Au and diamond Ge.", "Our list of phases has no other structure of this formula, so none was compared."], "structure": {"cell": {"a": 9.311, "b": 14.045, "c": 4.592}, "sites": [["Sr", "2a", 0, 0, 0], ["Sr", "4g", 0.0066, 0.2976, 0], ["Au", "4g", 0.1879, 0.5, 0], ["Au", "4g", 0.2753, 0.1279, 0], ["Au", "4g", 0.2889, 0.864, 0], ["Au", "4g", 0.3926, 0.3507, 0], ["Ge", "2d", 0, 0.5, 0.5], ["Ge", "4g", 0.3354, 0.674, 0]], "relaxed_in": "r²SCAN", "before_relaxation": {"source": "a guess, made by putting other elements into another crystal's structure, and relaxing or resizing it with learned potentials", "space_group": "Pnnm", "cell": {"a": 9.354, "b": 13.942, "c": 4.609}, "sites": [["Sr", "2a", 0, 0, 0], ["Sr", "4g", 0.0048, 0.2998, 0], ["Au", "4g", 0.1903, 0.5011, 0], ["Au", "4g", 0.2744, 0.1305, 0], ["Au", "4g", 0.2892, 0.865, 0], ["Au", "4g", 0.3917, 0.3471, 0], ["Ge", "2d", 0, 0.5, 0.5], ["Ge", "4g", 0.3379, 0.6743, 0]]}}, "values": {"formation_energy_eV_per_atom": -0.545, "energy_above_hull_meV_per_atom": 31, "cohesive_energy_eV_per_atom": 3.72, "band_gap_eV": 0.0, "states_at_fermi_level_per_eV_per_atom": 0.3, "unenhanced_sommerfeld_coefficient_mJ_per_K2_per_mol_of_atoms": 0.71, "density_g_per_cm3": 11.37, "volume_Å3_per_atom": 21.45, "magnetic_order": "none", "formation_energy_with_spin_orbit_eV_per_atom": -0.546, "band_gap_with_spin_orbit_eV": 0.0, "states_at_fermi_level_with_spin_orbit_per_eV_per_atom": 0.3, "dimensions_of_bonding": 3, "is_polar": false, "nearest_neighbours_Å": {"Au–Ge": 2.56, "Sr–Au": 3.13}, "neighbours": {"Sr1": "12 Au (8 at 3.13 to 3.30 and 4 at 3.70 Å) and 4 Ge at 3.69 Å", "Sr2": "11 Au at 3.13 to 3.67 Å and 5 Ge (1 at 3.21, 2 at 3.23 and 2 at 3.65 Å)", "Au1": "3 Ge (1 at 2.80 and 2 at 2.89 Å), 6 Au (5 at 2.83 to 2.99 and 1 at 3.50 Å) and 4 Sr (1 at 3.31, 1 at 3.37 and 2 at 3.70 Å)", "Au2": "3 Ge (2 at 2.60 and 1 at 2.76 Å), 3 Au (2 at 2.94 and 1 at 3.31 Å) and 4 Sr (1 at 3.13, 2 at 3.32 and 1 at 3.46 Å)", "Au3": "2 Ge at 2.70 and 2.74 Å, 4 Au (2 at 2.86 and 2 at 2.99 Å) and 4 Sr (2 at 3.13, 1 at 3.30 and 1 at 3.57 Å)", "Au4": "1 Ge at 2.56 Å, 4 Au (1 at 2.83, 2 at 2.86 and 1 at 3.31 Å) and 5 Sr (2 at 3.27, 2 at 3.28 and 1 at 3.67 Å)", "Ge1": "8 Au (2 at 2.74, 2 at 2.76 and 4 at 2.89 Å) and 4 Sr at 3.65 Å", "Ge2": "5 Au at 2.56 to 2.80 Å and 3 Sr (1 at 3.21 and 2 at 3.23 Å) [2 more Sr at 3.69 Å]"}, "lowest_mixture_of_other_formulas": [{"formula": "SrAu3Ge", "space_group": "P4/nmm", "share_of_atoms": 0.893, "formation_energy_eV_per_atom": -0.554, "structure_is_from": "the Materials Project"}, {"formula": "SrAuGe", "space_group": "Imm2", "share_of_atoms": 0.107, "formation_energy_eV_per_atom": -0.752, "structure_is_from": "our own calculations"}], "energy_above_that_mixture_meV_per_atom": 31}, "notes_on_the_results": {"notes": ["The relaxed crystal is itself among the listed phases, one built by analogy with a form of Sr₃Au₈Sn₃.", "No lower state came from starting with parallel or opposed spins."]}, "run_times": {"relaxation_and_ground_state": ["The learned potential PET-MAD, first guess at the structure, which DFT may not use (28 atoms): 21 s on 4 vCPUs (AMD EPYC).", "r²SCAN single point (28 atoms, 16 k-points, spin-polarised): 93 s on 4 vCPUs (Intel Xeon).", "r²SCAN single point, 11 runs: from 10 s (28 atoms, 60 k-points, light settings) to 1.8 min (56 atoms, 36 k-points, spin-polarised, light settings) on 16 vCPUs, summing to 9.7 min.", "r²SCAN relaxation (28 atoms, 60 k-points, 5 steps): 75 s on 16 vCPUs (Intel Xeon).", "r²SCAN single point with band energies (28 atoms, 72 k-points, bands at 88 k-points): 1.7 min on 16 vCPUs (Intel Xeon).", "r²SCAN single point with density of states (28 atoms, 32 k-points, 256-point k-mesh for the density of states): 48 s on 16 vCPUs (Intel Xeon).", "r²SCAN+SOC single point with density of states (28 atoms, 32 k-points, 256-point k-mesh for the density of states): 3.0 min on 16 vCPUs (Intel Xeon).", "Together these used 4.5 vCPU-hours."]}}